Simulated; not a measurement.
{"formula": "BaAu3Si2", "space_group": "C2/m", "property": "optical response and colour of a metal", "method": {"name": "r²SCAN", "program": "dft", "known_error": "In our tests on 21 metals, its reflectance near 633 nm missed the measured one by 4 percentage points in the median, but by 19 to 28 in copper, TiN and AuAl₂, and in an earlier test by 38 in VN."}, "notes": ["The spectrum is that of independent particles, without local fields or spin–orbit coupling. The free electrons' damping isn't calculated, but taken as 0.1 eV. The transitions between bands are smeared by 0.1 eV, and their lifetimes, which would smooth peaks and dips, are left out.", "A reflectance is a flat surface's at normal incidence, and the colour is that of its mirror reflection in daylight. They and ε are means over polarisations. The film is free-standing and has that mean ε, and the sunlight is AM1.5G. The sphere is far smaller than the wavelength, and a value for a range is a mean over photon energy. The dip is the lowest clear local minimum from 390 to 750 nm, and its place is only rough.", "r²SCAN puts the filled d bands of Au too high, so any transitions from them begin too low, in a true metal by some tenths of an eV.", "The lowest plasmon is taken as the first energy at which ε₁ rises through zero with an ε₂ under 2, or under 5 if that zero is sharp."], "structure": {"cell": {"a": 12.596, "b": 4.705, "c": 4.831, "beta": 109.4}, "sites": [["Ba", "2a", 0, 0, 0], ["Au", "2d", 0, 0.5, 0.5], ["Au", "4i", 0.246, 0, 0.669], ["Si", "4i", 0.3042, 0, 0.2072]], "relaxed_in": "r²SCAN", "starting_structure": "a calculated one from the Alexandria database"}, "values": {"unscreened_plasma_energy_of_free_electrons_eV": 3.33, "least_unscreened_plasma_energy_over_polarisations_eV": 2.91, "polarisation_of_plasmon_and_onset": "in the direction in which the crystal conducts best", "lowest_plasmon_eV": null, "interband_onset_eV": null, "reflectance_percent": {"450 nm": 42, "550 nm": 49, "633 nm": 54, "650 nm": 55}, "permittivity_at_633_nm": {"ε1": -1.4, "ε2": 20}, "dip_in_reflectance": {"wavelength_nm": 420, "reflectance_percent": 41}, "interband_ε2": {"0.5 eV": 17, "0.75 eV": 17, "1 eV": 15, "1.25 eV": 21, "1.5 eV": 26, "2 eV": 19, "3 eV": 12, "5 eV": 6.2}, "plasmonic_quality_−ε1/ε2_at_633_nm": 0.07, "colour_CIELAB": {"L*": 76, "a*": 3, "b*": 8, "C*": 9}, "sunlight_absorbed_by_an_opaque_piece_percent": 49, "daylight_through_a_10_nm_film_percent": 30, "width_of_hyperbolic_range_eV": 0.0, "absorption_of_a_small_sphere_in_water_um2_per_um3": {"400 to 700 nm": 17, "700 to 1350 nm": 5.0}, "mean_interband_ε2_from_800_to_2500_nm": 19}, "ground_state": {"method": "r²SCAN", "program": "dft", "energy_above_hull_meV_per_atom": 16, "magnetic_order": "none"}, "notes_on_the_results": {"notes": ["The free electrons' plasma energy is 3.33 eV (4.0 nearly perpendicular to the bc plane, 3.0 at 7° from c and 2.9 along b). The plasmon is given for light polarised in the direction in which the crystal conducts best. That polarisation's ε₁ first rises through zero at 1.22 eV, but with an ε₂ of 15 that is too damped to count as a plasmon. That polarisation has no plasmon up to 19 eV.", "Up to 8 eV, the mean ε₂ of the transitions between bands has a local peak of 27 at 1.6 eV. For light polarised in the direction in which the crystal conducts best, the ε₂ of the transitions between bands is already over 1 at 0.3 eV, the lowest energy that is looked at, so no onset is given.", "At 633 nm, by axis, ε is −6.1 + 26i at 48° from c, −0.42 + 15i at 29° from a and 2.3 + 20i along b. Depending on the polarisation, the reflectance runs from 49 to 62%, a contrast of 13 points.", "The absorption of a small sphere of it in water has no strong, clear peak between 0.5 and 5 eV, but rises to 81 μm² per μm³ by 5 eV. The sphere's plasmon needs ε₁ near −3.5 and a small ε₂.", "From 1.76 eV to 2.94 eV, ε₁ is negative for one polarisation and positive for another, and that is the widest of several such stretches. But to count as hyperbolic it has to be larger in size than ε₂ in both, and no such range is 0.05 eV wide. Within that stretch it comes nearest at 2.45 eV, where ε is −3.1 + 12i at 35° from c and 2.2 + 8.5i at 16° from a."]}, "run_times": {"this_property": ["r²SCAN single point with independent-particle optics (6 atoms, 480 k-points, 240-point k-mesh for the optics, 83 bands, k·p interpolation between the k-points): 73 s on 4 vCPUs (AMD EPYC)."]}}